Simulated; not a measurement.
{"fragment": "CH", "formula": "CH", "covered_by": "O*, 8 in the cell, or 7.8 a nm²", "face": "Ir(111)", "about": "Part of a network of reactions for the thermal atomic layer deposition of Ir on itself. The slab was cut from the crystal at rev-vdW-DF2's lattice (a = 3.859 Å), and is 11.1 Å thick, with its lowest 67% of atoms held. In rev-vdW-DF2's tests of this slab with Cl, CO and an adatom, a finer k-mesh than the energies' moved an energy of adsorption by up to 0.02 eV (1.0%), a wider cell (where the site was the same) by 0.05 eV (2.3%), and more held layers by 0.06 eV (2.9%), where the percentages are of those energies' mean size.", "method": "Plane-wave PAW DFT in our DFT code. rev-vdW-DF2 made the structures and vibrations, from starts that learned potentials proposed, and r²SCAN+rVV10, optB88-vdW and RPBE are single points on those structures. optB88-vdW is close kin to rev-vdW-DF2, so their agreement shows little. RPBE has no dispersion, so it binds large fragments too weakly, to the slab and to each other. A star marks what is adsorbed. Energies are electronic, with no zero-point energy unless they say so. PET-MAD ran with D3 dispersion. The slab is Ir96, with its lowest 64 atoms held, in a cell of 1.03 nm² by 27.5 Å, with a dipole correction. Its k-mesh is 2×2 shifted for structures and 3×3 shifted for energies, which are extrapolated from a Gaussian smearing of 0.2 eV. Each energy had a search for lower electronic states. rev-vdW-DF2's also tested for a magnet, and the other methods have spin only where it found one. In a bond or a structure the slab's atoms are marked (s) and the layer's (l), and z is from the slab's highest atom under the layer alone. Atoms count as bonded within 1.22 times the sum of their covalent radii plus 0.1 Å, and hollows of different stacking aren't told apart. Wavenumbers are with the slab held still, so by the reduced mass the stretch of a bond to one of its atoms is too low, by up to about half where that atom is much the lighter. The layer is held still too, so the stretch of a heavy atom's bond to one of its light atoms can be several times too low. The layer's copies are spectators, and whatever the equation names is added to them. Every structure has that same count, which stay whole on the slab but are arranged anew, and its energy is taken against the layer alone, as its own search arranged it, which needn't be the lowest way. What is added can squeeze the spectators into the rest of a small cell, which can cost more than on a wide face at this coverage. Only a metal atom that is added, bare or in a complex, may bond to spectators, and not if one of its ligands is their like. Any other bond to one counts as another species, and so as another step. Whether such a layer would form, or last at a process's temperature, isn't tested here.", "the_layer_alone_in_rev-vdW-DF2": {"copies_by_their_bonds": {"O to 3 Ir": 8}}, "known_errors": ["Against 9 binding energies of H, O and small molecules on Ru, Rh and Ir, derived from measurements, the mean absolute error was 0.33 eV (29% of the mean size) in rev-vdW-DF2, 0.49 (43%) in r²SCAN+rVV10, 0.33 (29%) in optB88-vdW and 0.29 (25%) in RPBE. In rev-vdW-DF2, all of them were too strong. RPBE's error is mostly that of NH₃ and two alkanes, which it binds too weakly or not at all. In rev-vdW-DF2, 7 differences between them of over 0.2 eV (0.61 on average) were 25% off, and 100% had the right sign. So rev-vdW-DF2 missed our pass mark (0.2 eV and 25%, with differences under 50% off and 85% right in sign). Trends between faces are barely tested. No measured case had a halogen, a precursor or a large ligand, or was on Mo or a compound.", "That check is of clean faces. Among spectators only two values were checked, water's binding among O on Ru and CO's barrier to burning among O on Rh (with 0.44 of a layer, against the measured 0.5), and the mean absolute error was 0.18 eV (20% of the mean size) in rev-vdW-DF2, 0.33 (37%) in r²SCAN+rVV10, 0.18 (21%) in optB88-vdW and 0.27 (30%) in RPBE. These are too few for a pass.", "A lower arrangement may exist. A fragment that is no step's reactant has seldom had such a start.", "Of 161 random states and tops on covered faces, a search twice as long from another seed found one lower by over 0.1 eV for 29 (18%), by 1.12 eV at most, and only a higher one for 25. It found one for 1 of the 2 that had none.", "In 14 random cases with no spin in the narrower cells, VASP's r²SCAN+rVV10 gave the saddles' heights over their two ends within 0.008 eV of this program's on average (1.0% of their mean size), and 0.04 eV at worst."], "search": "The learned potential PET-MAD relaxed 56 starts, and then 32 changes to the lowest. Some were set aside, as a spectator rose out of contact with the slab (4 starts); it bonded to a spectator (2 starts). Another learned potential relaxed the lowest again. DFT relaxed 4 of the proposed structures.", "reaction": "CH4(g) → CH* + 1.5 H2(g)", "its_energy_eV": {"covered": {"rev-vdW-DF2": 1.41, "r²SCAN+rVV10": 1.45, "optB88-vdW": 1.51, "RPBE": 1.81, "range": "0.40 eV, 26% of their mean size (0.10 eV without RPBE)", "signs": "agree"}, "clean": {"rev-vdW-DF2": 0.41, "r²SCAN+rVV10": 0.41, "optB88-vdW": 0.49, "RPBE": 0.82}}, "rise_from_the_clean_face_eV": {"rev-vdW-DF2": 1.0, "r²SCAN+rVV10": 1.04, "optB88-vdW": 1.03, "RPBE": 0.99, "range": "0.05 eV, 5% of their mean size (0.04 eV without RPBE)", "signs": "agree"}, "in_rev-vdW-DF2": {"bonded": "C to 3 Ir", "bonded_on_the_clean_face": "C to 3 Ir", "bonds_to_the_slab_Å": {"C1–Ir(s)": [2.01, 2.01, 2.02]}, "own_bonds_Å": {"C1–H2": 1.1}, "bader_charge_e": -0.22, "bader_charges_e": {"C1": -0.35, "H2": 0.13}, "work_function_eV": {"the_layer_alone": 6.22, "with_it": 5.99}, "wavenumbers_cm-1": "442 448 684 812 813 3031", "to_the_nearest_spectators_Å": ["C1–O(l) 3.14", "C1–O(l) 3.16", "C1–O(l) 3.16"], "structure_Å": "C1 0.00 0.00 1.28; H2 0.01 0.00 2.38; Ir(s) -1.34 -0.77 0.00; Ir(s) -0.01 1.54 0.00; Ir(s) 1.36 -0.76 -0.01; O(l) -0.02 3.14 1.28; O(l) -2.74 -1.57 1.29; O(l) 2.77 -1.53 1.29"}, "run_times": ["a search for a fragment's layers with the learned potential PET-MAD (114 atoms): 1,346 s on 16 vCPUs (AMD EPYC).", "anneals by molecular dynamics, and relaxations with a learned potential, and not DFT (104 atoms): 141 s on one shared H100.", "relaxations with a learned potential, and not DFT, 2 runs (104 to 106 atoms): 1 s each on one shared H100.", "rev-vdW-DF2 relaxation of a slab in our DFT code, 8 runs (104 to 106 atoms): 69 to 224 s each on 16 vCPUs (AMD EPYC, Intel Xeon).", "rev-vdW-DF2 single point on a slab in our DFT code, with a search for lower electronic states, 3 runs (104 to 106 atoms): 40 to 599 s each on 16 vCPUs (AMD EPYC).", "a search for a fragment's poses with the learned potential PET-MAD (98 atoms): 98 s on 16 vCPUs (AMD EPYC).", "a search for a fragment's poses among spectators with the learned potential PET-MAD (106 atoms): 315 s on 16 vCPUs (Intel Xeon).", "r²SCAN+rVV10 single point on a slab in our DFT code, with a search for lower electronic states, 2 runs (104 to 106 atoms): 213 to 315 s each on 16 vCPUs (AMD EPYC).", "optB88-vdW single point on a slab in our DFT code, with a search for lower electronic states, 2 runs (104 to 106 atoms): 60 to 85 s each on 16 vCPUs (AMD EPYC).", "RPBE single point on a slab in our DFT code, with a search for lower electronic states, 2 runs (104 to 106 atoms): 47 to 86 s each on 16 vCPUs (AMD EPYC, Intel Xeon).", "rev-vdW-DF2 force constants of an adsorbate by finite differences in our DFT code (106 atoms): 480 s on 16 vCPUs (AMD EPYC)."]}